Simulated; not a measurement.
{"formula": "Gd2RhGa4Ge2", "space_group": "I4/mmm", "property": "electric field gradients and quadrupole couplings", "method": {"name": "r²SCAN", "program": "dft", "known_error": "In our tests on 74 crystals, none a known magnet or with a U, 83 quadrupole couplings lay typically 10% from the measured ones, but small ones can be far off, and in four salts with nearly degenerate d orbitals Fe's Mössbauer splittings were mostly 1.6 to 3 times too large."}, "notes": ["The gradients are for atoms at rest. Vzz is the tensor's principal value of largest size. A coupling is the size of eQVzz/h, for the isotope's tabulated quadrupole moment Q (Stone, IAEA, INDC(NDS)-0833, 2021).", "Spin–orbit coupling is left out, which can move the gradients at and beside Gd. In our tests it moved some heavy elements' by next to nothing, and Bi's in Bi₂Se₃ by over half.", "The gradient at Gd is less sure than the known error says: in our tests on three metals, Gd's was 0.4 to 1.6 times the measured one.", "The gradients are those of the magnetic state, whose order, uneven filling of the orbitals or slight distortion can give a site a gradient or an asymmetry that the structure's symmetry forbids. Where it makes a site's atoms differ, the largest is given. An NQR line leaves out the hyperfine field of that order, which would split it.", "The remaining notes are on the crystal's structure and ground state.", "r²SCAN can choose the wrong magnetic order in a metal."], "caution": "Some of these results are doubtful; see the notes after them.", "values": {"sites": {"Gd": {"Vzz_1e21_V_per_m2": -0.53, "asymmetry": 0.67, "isotope": "155Gd", "quadrupole_coupling_size_MHz": 16.1, "highest_NQR_line_MHz": 8.66}, "Rh": {"Vzz_1e21_V_per_m2": 1.21, "asymmetry": 0.47}, "Ga": {"Vzz_1e21_V_per_m2": 12.4, "asymmetry": 0.76, "Vzz_axis": "at right angles to c", "isotope": "69Ga", "quadrupole_coupling_size_MHz": 51.3, "highest_NQR_line_MHz": 28.0}, "Ge": {"Vzz_1e21_V_per_m2": 2.06, "asymmetry": 0.14, "isotope": "73Ge", "quadrupole_coupling_size_MHz": 9.76, "highest_NQR_line_MHz": 1.62}}}, "structure": {"cell": {"a": 4.248, "c": 19.487}, "sites": [["Gd", "4e", 0, 0, 0.1799], ["Rh", "2a", 0, 0, 0], ["Ga", "8g", 0, 0.5, 0.0687], ["Ge", "4e", 0, 0, 0.333]], "relaxed_in": "r²SCAN", "starting_structure": "a calculated one, made by putting other elements into a structure from the Materials Project or the Crystallography Open Database and relaxing it with the learned potential PET-OMat"}, "ground_state": {"method": "r²SCAN", "program": "dft", "energy_above_hull_meV_per_atom": 6, "magnetic_order": "antiferromagnetic"}, "notes_on_the_results": {"notes": ["By Löwdin's projections, Ga's p orbital along the axis of Vzz holds 0.51 electrons, and the two across it 0.75 each on average. These counts move charge from anions to cations, so they compare only between sites with like neighbours, and to about 0.03 electron. In our tests such counts followed large changes of a gradient, but not always those of about 10%.", "At Gd, Rh and Ge, a coarser mesh of k-points may change the gradient by up to a quarter, or by 0.04 × 10²¹ V/m² where it is small."]}, "run_times": {"this_property": ["r²SCAN single point with electric field gradients, 2 runs (18 atoms, spin-polarised): 2.5 min (288 k-points) and 4.5 min (600 k-points) on 16 vCPUs (Intel Xeon).", "r²SCAN single point (18 atoms, 288 k-points, spin-polarised): 3.6 min on 16 vCPUs (Intel Xeon).", "Together these used 2.8 vCPU-hours."]}}